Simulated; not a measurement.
{"conductor": "Cu (fcc)", "boundary": "Σ13 (320)[001] symmetric tilt boundary", "disorientation_deg": 22.6, "guest": "Cl", "series": ["The resistance that guests add to the Σ13 (320)[001] symmetric tilt boundary of Cu (fcc)", "The resistance that Cl adds to conductors' grain boundaries"], "method": "Landauer transmission at zero bias between two semi-infinite perfect crystals, from plane-wave PAW DFT in our DFT code, in r²SCAN, PBEsol and LAK (the meta-GGA of Lebeda, Aschebrock and Kümmel), all on one structure. The junction's potential comes from a slab of 98 atoms, with about 15 Å or more of each crystal, k-points that span 38 Å or more, a Gaussian smearing of 0.1 eV and no search for lower electronic states. Each crystal's potential comes from a bulk run of its own. The plane waves fade out smoothly around 450 eV in r²SCAN, 390 eV in PBEsol and 570 eV in LAK. The conductance per area, G, is averaged over the electrons' energies at 300 K, with the atoms at rest, and is summed over 535 inequivalent k-points in r²SCAN, which the program refined. With G₁ and G₂ the perfect crystals' ballistic conductances, the specific resistance is 1/G − (1/G₁ + 1/G₂)/2, a formula that takes the arriving electrons' directions to be randomised. 1 fΩ m² is 10⁻¹⁵ Ω m². Those sizes and methods are of the cell with 4.34 guests per nm². The clean boundary has the same cutoffs, in its own repeat.", "structure_found_by": "The clean boundary is flat, ordered and at 0 K. 3,648 trials on interatomic potentials, ranked by the learned potential PET-MAD, proposed its forms. r²SCAN relaxed the best in a periodic bicrystal, whose boundaries are about 13 Å apart, and this is the lowest that ended soundly, or the simplest that ties with it. It was then set between two perfect crystals at r²SCAN's lattice, which were held at the offset of that bicrystal's grains, and r²SCAN relaxed the 19 Å between them again, in a slab with about 7 Å or more of each. At 1.45 guests per nm², a learned potential proposed the guest's sites, r²SCAN relaxed 7 of them, and the lowest sound one was taken. Each denser cell starts from that site in a smaller repeat, with no new search, so it needn't be the lowest form at its coverage, and whether it would form wasn't calculated. Every cell was relaxed as a bicrystal with guests at one of its two boundaries, whose grains could part and slide, and then between perfect crystals as the clean one was. The guests are an ordered array, and not a random one. The dilute guest had no moment over 0.1 μB, so no cell has spin.", "tests": "On 15 ordered grain boundaries in 11 conductors, 25 Å of each crystal in the slab changed the resistance by at most 0.5%. Relaxing a region about 10 Å thicker around each of those boundaries changed its resistance by at most 2%. As a second code, SIESTA with TBtrans repeated 200 of our smaller ordered boundaries in PBEsol, on the same structures and by the same formula. Of those, 95 had a guest, and 183 were drawn at random. It gave no result on 2 more. Our DFT code's whole resistance differed from SIESTA's by a median 1.3%, and by at most 20%. In seven null tests, in which the guest was the host's own atom in a shaken supercell, the resistance came within 1.5% of the clean boundary's, and our margin for a real change is twice that. Without the refined run, what the guests add in the main method moved by a median 0.2% of the clean boundary's resistance, and by at most 3%, in 51 cells of 19 cases. A null test at copper's coherent twin was then 3.6% off, so without that run the margin is 7% at a boundary that reflects under a tenth.", "lab_check": "We found no usable measurement of what a known amount of an impurity adds to a boundary's resistance. On elemental metals' clean boundaries this method missed its lab check, as in earlier studies, since real polycrystals resisted up to several times as much.", "the_dilute_site": {"about": "In r²SCAN, PBEsol and RPBE, on r²SCAN's structures, scaled to each method's lattice, at a fixed length and at 0 K. A negative energy favours the boundary over the guest's lowest site in the bulk. In 20 tests, twice the area moved such an energy by about 0.04 eV on average (3 to 6% of the mean size), and by 0.2 eV at most. The lab check above isn't of these energies.", "sort": "in place of Cu", "distance_from_the_boundary's_plane_A": 0.99, "segregation_energy_eV": {"r²SCAN": -1.0, "PBEsol": -0.88, "RPBE": -0.85}}, "by_coverage": [{"guests_per_nm2": 1.45, "guests'_spacing_along_their_rows_and_between_those_A": [8.4, 8.2], "doubts": ["Some of these results are doubtful; see the notes after them."], "results": {"r²SCAN": {"specific_resistance_fOhm_m2": 0.344, "conductance_per_fOhm_m2": 0.8316, "perfect_crystal's_ballistic_conductance_per_fOhm_m2": 1.17, "percent_of_channels_reflected": 28.6, "program's_estimate_of_the_k_sum's_error_in_the_conductance_percent": 0.4}, "PBEsol": {"specific_resistance_fOhm_m2": 0.339, "conductance_per_fOhm_m2": 0.8362, "perfect_crystal's_ballistic_conductance_per_fOhm_m2": 1.17, "percent_of_channels_reflected": 28.3, "program's_estimate_of_the_k_sum's_error_in_the_conductance_percent": 0.5}, "LAK": {"specific_resistance_fOhm_m2": 0.351, "conductance_per_fOhm_m2": 0.8252, "perfect_crystal's_ballistic_conductance_per_fOhm_m2": 1.16, "percent_of_channels_reflected": 29.0, "program's_estimate_of_the_k_sum's_error_in_the_conductance_percent": 0.4}}, "clean_boundary's_specific_resistance_fOhm_m2": {"r²SCAN": 0.117, "PBEsol": 0.116, "LAK": 0.12}, "added_resistance_fOhm_m2": {"r²SCAN": 0.227, "PBEsol": 0.223, "LAK": 0.231}, "added_as_percent_of_the_clean": {"r²SCAN": 193, "PBEsol": 193, "LAK": 192}, "agreement": "All 3 methods with a value have it raise the resistance, by 192% to 193%.", "in_r²SCAN": {"guest's_neighbours_within_1.25_times_its_shortest_bonds_A": {"Cu": [2.32, 2.43, 2.43, 2.53, 2.53, 2.85, 2.85, 2.94]}, "widening_over_the_clean_boundary_A": 0.12, "grains'_slide_from_the_start_A": 0.01, "largest_change_in_a_distance_under_3.5_A_from_the_start_A": 0.08, "guest's_Bader_charge_e": -0.61}, "notes_on_the_results": {"doubts": ["In r²SCAN and PBEsol and LAK this cell or the clean one lacks the second, refined self-consistent run, so their difference is less sure."]}}, {"guests_per_nm2": 4.34, "guests'_spacing_along_their_rows_and_between_those_A": [3.6, 6.4], "doubts": ["Some of these results are doubtful; see the notes after them."], "results": {"r²SCAN": {"specific_resistance_fOhm_m2": 0.928, "conductance_per_fOhm_m2": 0.5599, "perfect_crystal's_ballistic_conductance_per_fOhm_m2": 1.17, "percent_of_channels_reflected": 52.0, "program's_estimate_of_the_k_sum's_error_in_the_conductance_percent": 0.6}, "PBEsol": {"specific_resistance_fOhm_m2": 0.869, "conductance_per_fOhm_m2": 0.5794, "perfect_crystal's_ballistic_conductance_per_fOhm_m2": 1.17, "percent_of_channels_reflected": 50.4, "program's_estimate_of_the_k_sum's_error_in_the_conductance_percent": 0.6}, "LAK": {"specific_resistance_fOhm_m2": 0.965, "conductance_per_fOhm_m2": 0.5481, "perfect_crystal's_ballistic_conductance_per_fOhm_m2": 1.16, "percent_of_channels_reflected": 52.9, "program's_estimate_of_the_k_sum's_error_in_the_conductance_percent": 0.6}}, "clean_boundary's_specific_resistance_fOhm_m2": {"r²SCAN": 0.117, "PBEsol": 0.116, "LAK": 0.12}, "added_resistance_fOhm_m2": {"r²SCAN": 0.811, "PBEsol": 0.754, "LAK": 0.844}, "added_as_percent_of_the_clean": {"r²SCAN": 691, "PBEsol": 651, "LAK": 703}, "agreement": "All 3 methods with a value have it raise the resistance, by 651% to 703%.", "in_r²SCAN": {"guest's_neighbours_within_1.25_times_its_shortest_bonds_A": {"Cu": [2.26, 2.29, 2.35, 2.35]}, "widening_over_the_clean_boundary_A": 0.47, "grains'_slide_from_the_start_A": 0.51, "largest_change_in_a_distance_under_3.5_A_from_the_start_A": 0.91, "guest's_Bader_charge_e": -0.61}, "notes_on_the_results": {"doubts": ["From its start at the searched site the grains slid by 0.5 Å, and neighbours' distances changed by up to 0.9 Å. So the boundary has changed its form, and the added resistance includes that.", "In r²SCAN and PBEsol and LAK this cell or the clean one lacks the second, refined self-consistent run, so their difference is less sure."]}}], "the_boundary": {"about": "In r²SCAN, for the clean boundary in the periodic bicrystal. A bond joins atoms within 3.05 Å. An atom is disturbed if its neighbours lie, as a root mean square, over a tenth of the shortest bond from their places in either grain.", "lattice_constants_A": [3.576, 3.576, 3.576], "energy_J_m2": 0.842, "excess_volume_A3_per_A2": 0.23, "repeat's_area_A2": 23.0, "the_boundary's_plane_is": "a mirror", "disturbed_atoms_per_nm2": 34.7, "net_bonds_missing_per_nm2": 13.0, "shortest_distances_A": {"bicrystal": {"Cu–Cu": 2.27}, "bulk": {"Cu–Cu": 2.53}}}, "structure_at_4.34_guests_per_nm2": {"guest's_place_among_the_atoms_between_counted_from_0": 17, "repeat_in_the_plane_A": [[3.5757, 0.0, 0.0], [1.7878, 6.4461, 0.0]], "lower_crystal": {"fills_the_heights_below_A": 3.099, "vectors_A": [[-3.5757, 0.0, 0.0], [-1.7878, -6.4461, 0.0], [0.0, 2.4793, 0.4959]], "atoms_A": [["Cu", -0.013, -0.029, 6.322]]}, "atoms_between_A": [["Cu", 1.776, 4.436, 3.339], ["Cu", 3.562, 0.465, 3.842], ["Cu", 3.564, 2.947, 4.335], ["Cu", 3.563, 5.426, 4.845], ["Cu", 1.775, 1.458, 5.329], ["Cu", 1.775, 3.946, 5.81], ["Cu", 1.777, 6.416, 6.333], ["Cu", 3.558, 2.463, 6.803], ["Cu", 3.564, 4.938, 7.344], ["Cu", 1.773, 0.965, 7.811], ["Cu", 1.774, 3.45, 8.294], ["Cu", 1.767, 5.935, 8.875], ["Cu", 3.578, 1.955, 9.221], ["Cu", 3.581, 4.461, 9.771], ["Cu", 1.776, 0.497, 10.32], ["Cu", 1.734, 5.733, 11.667], ["Cu", 3.608, 1.605, 11.669], ["Cl", 2.512, 3.583, 11.671], ["Cu", 1.779, 0.496, 13.017], ["Cu", 3.587, 4.461, 13.568], ["Cu", 3.584, 1.955, 14.117], ["Cu", 1.772, 5.936, 14.461], ["Cu", 1.78, 3.451, 15.043], ["Cu", 1.78, 0.967, 15.526], ["Cu", 3.571, 4.941, 15.994], ["Cu", 3.566, 2.465, 16.534], ["Cu", 1.785, 6.419, 17.002], ["Cu", 1.784, 3.95, 17.525], ["Cu", 1.784, 1.462, 18.007], ["Cu", 3.572, 5.431, 18.49], ["Cu", 3.573, 2.954, 19.001], ["Cu", 3.572, 0.474, 19.494], ["Cu", 1.786, 4.445, 20.0], ["Cu", 1.784, 1.965, 20.487], ["Cu", 3.573, 5.932, 20.977], ["Cu", 3.573, 3.453, 21.479], ["Cu", 3.573, 0.973, 21.976], ["Cu", 1.785, 4.941, 22.475]], "upper_crystal": {"fills_the_heights_above_A": 22.719, "vectors_A": [[3.5757, 0.0, 0.0], [1.7878, 6.4461, 0.0], [0.0, -2.4793, 0.4959]], "atoms_A": [["Cu", -0.002, 0.479, 19.496]]}}, "run_times": ["r²SCAN relaxation between two leads, in our DFT code (66 atoms): 12 s on one H200.", "r²SCAN relaxation of a bicrystal and its third vector, in our DFT code, 2 runs (150 atoms): 89 to 415 s each on 32 vCPUs (AMD EPYC 9755).", "r²SCAN relaxation between two leads, in our DFT code (192 atoms): 789 s on 32 vCPUs (Intel Xeon).", "r²SCAN transmission in our DFT code, in which at least one calculation stopped for want of memory (288 atoms): 849 s on 32 vCPUs (Intel Xeon).", "r²SCAN transmission in our DFT code, 3 runs (98 to 288 atoms): 50 to 284 s each on one H100.", "PBEsol transmission in our DFT code, 2 runs (98 to 288 atoms): 871 to 6,226 s each on 32 vCPUs (AMD EPYC 9755, Intel Xeon).", "LAK transmission in our DFT code, in which at least one calculation stopped for want of memory: 743 s on 32 vCPUs (AMD EPYC).", "LAK transmission in our DFT code, 2 runs (98 to 288 atoms): 68 to 370 s each on one H100.", "PBEsol transmission in our DFT code (98 atoms): 48 s on one H100.", "LAK transmission in our DFT code (98 atoms): 562 s on 32 vCPUs (AMD EPYC).", "r²SCAN relaxation of a bicrystal and its third vector, in our DFT code, 2 runs (50 atoms): 28 to 148 s each on 16 vCPUs (Intel Xeon, Intel Xeon 6975P-C).", "r²SCAN relaxation between two leads, in our DFT code (66 atoms): 12 s on one H100."]}